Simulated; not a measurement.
{"formula": "ZrCo6Ge6", "space_group": "Immm", "property": "electric field gradients and quadrupole couplings", "method": {"name": "r²SCAN", "program": "dft", "known_error": "In our tests on 74 crystals, 83 quadrupole couplings of various elements lay typically 10% from the measured ones, and within 25% four times in five, though small ones can be far off."}, "notes": ["The gradients are for atoms at rest. Vzz is the tensor's principal value of largest size. A coupling is the size of eQVzz/h, for the isotope's tabulated quadrupole moment Q (Stone, IAEA, INDC(NDS)-0833, 2021). A site's number counts its element's sites in the structure's order.", "The remaining notes are on the crystal's structure and ground state.", "r²SCAN puts the magnetic metals Cr, Fe and Co too low in energy beside many of their compounds, so one that has been made can seem unstable, most of all where that element is among its competing phases."], "caution": "Some of these results are doubtful; see the notes after them.", "structure": {"cell": {"a": 5.035, "b": 7.674, "c": 8.684}, "sites": [["Zr", "2a", 0, 0, 0], ["Co", "4h", 0, 0.2461, 0.5], ["Co", "8k", 0.25, 0.25, 0.25], ["Ge", "4g", 0, 0.3411, 0], ["Ge", "4i", 0, 0, 0.3332], ["Ge", "4j", 0.5, 0, 0.1644]], "relaxed_in": "r²SCAN", "starting_structure": "a calculated one from the Alexandria database"}, "values": {"sites": {"Zr": {"Vzz_1e21_V_per_m2": -7.47, "asymmetry": 0.13, "isotope": "91Zr", "quadrupole_coupling_size_MHz": 31.8, "highest_NQR_line_MHz": 9.5}, "Co1": {"Vzz_1e21_V_per_m2": -1.21, "asymmetry": 0.95, "Vzz_axis": "along b", "isotope": "59Co", "quadrupole_coupling_size_MHz": 12.3, "highest_NQR_line_MHz": 2.39}, "Co2": {"Vzz_1e21_V_per_m2": -1.3, "asymmetry": 0.8, "Vzz_axis": "at 41° to its shortest bond (to Ge)", "isotope": "59Co", "quadrupole_coupling_size_MHz": 13.2, "highest_NQR_line_MHz": 2.63}, "Ge1": {"Vzz_1e21_V_per_m2": -11.5, "asymmetry": 0.01, "isotope": "73Ge", "quadrupole_coupling_size_MHz": 54.6, "highest_NQR_line_MHz": 9.11}, "Ge2": {"Vzz_1e21_V_per_m2": -14.8, "asymmetry": 0.58, "isotope": "73Ge", "quadrupole_coupling_size_MHz": 70.2, "highest_NQR_line_MHz": 11.4}, "Ge3": {"Vzz_1e21_V_per_m2": -11.9, "asymmetry": 0.62, "isotope": "73Ge", "quadrupole_coupling_size_MHz": 56.6, "highest_NQR_line_MHz": 9.14}}}, "ground_state": {"method": "r²SCAN", "program": "dft", "energy_above_hull_meV_per_atom": 63, "magnetic_order": "none"}, "notes_on_the_results": {"notes": ["By Löwdin's projections, Co1's d orbitals hold 8.00 electrons, and dxy + dx²−y² − (dxz + dyz)/2 − dz² is −0.12, with z along the axis of Vzz; Co2's d orbitals hold 8.00 electrons, and dxy + dx²−y² − (dxz + dyz)/2 − dz² is −0.14, with z along the axis of Vzz. These counts move charge from anions to cations, so they compare only between sites with like neighbours, and to about 0.03 electron. A positive imbalance makes Vzz more positive, but uneven p orbitals, which aren't counted, often outweigh it.", "At Zr, Ge1, Ge2 and Ge3, a coarser mesh of k-points may change the gradient by up to a quarter, or by 0.04 × 10²¹ V/m² where it is small.", "Where the asymmetry is near 1, Vzz's sign and axis say little."]}, "run_times": {"this_property": ["r²SCAN single point with electric field gradients, 2 runs (13 atoms): 14 s (576 k-points) and 25 s (1,215 k-points) on 16 vCPUs (AMD EPYC).", "r²SCAN single point (13 atoms, 600 k-points): 25 s on 16 vCPUs (AMD EPYC).", "Together these used 17 vCPU-minutes."]}}